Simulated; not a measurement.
{"formula": "CePaMoO6", "space_group": "P-31c", "property": "band gap", "method": {"name": "HSE06, without phonons or spin–orbit coupling", "program": "dft", "known_error": "In our one test on a magnet of a 4d or 5d metal HSE06's gap was about 2 eV wider than the measured one, and in 44 magnetic insulators of 3d metals it missed by 0.7 eV on average."}, "notes": ["The least direct gap is taken within one spin.", "Spin–orbit coupling, which is left out, may narrow this gap, as it does those of UO₃'s forms by 0.4 to 1.0 eV (Wei et al., 2025).", "Without it, HSE06's gaps for four of those are 0.3 to 1.3 eV wider than the measured ones.", "HSE06's band edges were sought on its k-mesh, at points where the ground state's bands lie at or near their edges, and where its own levels pointed to a narrower gap. So a place that symmetry doesn't fix is usually taken from those bands, and is only rough.", "An atomic sphere holds only a third to three quarters of a 4d or 5d ion's spin.", "Coordinates of k are in the reciprocal axes of the conventional cell.", "The remaining notes are on the crystal's structure and ground state.", "Few compounds of Pa have been made, so a missing competing phase is likelier than usual.", "The gap in r²SCAN+U may be too narrow, but a U on Mo or W can also open a gap in a crystal that is really a metal.", "r²SCAN+U can choose the wrong magnetic order, or give one to a crystal that really has none."], "caution": "Some of these results are doubtful; see the notes after them.", "values": {"band_gap_eV": 1.34, "gap_type": "indirect, but nearly direct", "valence_top_at": "near k = (0.42, −0.21, 0.15)", "conduction_bottom_at": "Γ", "least_direct_gap_eV": 1.36, "least_direct_gap_at": "M", "band_gap_with_spin_orbit_eV": null, "sizes_of_the_largest_moments_within_atomic_spheres_μB": {"Mo": 1.57, "Ce": 0.23}}, "structure": {"cell": {"a": 5.567, "c": 9.682}, "sites": [["Ce", "2b", 0, 0, 0], ["Pa", "2c", "1/3", "2/3", 0.25], ["Mo", "2d", "2/3", "1/3", 0.25], ["O", "12i", 0.0092, 0.3454, 0.6342]], "relaxed_in": "r²SCAN+U (U = 1 eV on Ce and 2.7 eV on Mo)", "starting_structure": "a calculated one from the Alexandria database"}, "ground_state": {"method": "r²SCAN+U", "program": "dft", "energy_above_hull_meV_per_atom": 169, "band_gap_eV": 0.83, "band_gap_with_spin_orbit_eV": 0.77, "magnetic_order": "ferromagnetic"}, "notes_on_the_results": {"notes": ["Both edges belong to the majority spin.", "HSE06 can hold up moments and open a false gap in a compound of a 4d or 5d metal that is really a metal, as many ruthenates and molybdates are.", "HSE06 with spin–orbit coupling isn't set up here for magnets. The change that the coupling makes in r²SCAN+U would leave a gap of 1.28 eV, but what it does to this partly filled shell there needn't hold in HSE06."]}, "run_times": {"this_property": ["HSE06 single point with band energies (18 atoms, 48 k-points, bands at 5 k-points, spin-polarised): 3.5 min on 16 vCPUs (Intel Xeon)."]}}